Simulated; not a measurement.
{"formula": "BaYAgSe3", "space_group": "P2_1/m", "property": "effective masses", "method": {"name": "r²SCAN+rVV10 without spin–orbit coupling or phonons, as the bare bands' conductivity masses, averaged over each edge's carriers at 300 K", "program": "The DFT code and BoltzTraP2 26.3.1", "known_error": "In our tests against HSE06 with spin–orbit coupling, r²SCAN's mean masses were 8% off for the electrons of 12 semiconductors and 13% off for the holes of nine, which were mostly too light."}, "notes": ["A carrier's mass is the harmonic mean over directions.", "The distance to the next band is the least at one k-point, among the states within 0.1 eV of the edge.", "Coordinates of k are in the reciprocal axes of the conventional cell.", "The remaining notes are on the crystal's structure and ground state.", "r²SCAN+rVV10 puts Cu's and Ag's filled d levels too high, so such a compound's gap is typically 0.6 to 1.1 eV too narrow, and can close."], "structure": {"cell": {"a": 8.602, "b": 4.232, "c": 9.459, "beta": 105.95}, "sites": [["Ag", "2e", 0.0858, 0.25, 0.0883], ["Ba", "2e", 0.207, 0.25, 0.7493], ["Y", "2e", 0.6787, 0.25, 0.6587], ["Se", "2e", 0.1033, 0.25, 0.3721], ["Se", "2e", 0.5503, 0.25, 0.3448], ["Se", "2e", 0.7471, 0.25, 0.9718]], "relaxed_in": "r²SCAN+rVV10", "starting_structure": "a calculated one from the Alexandria database"}, "values": {"electron_mass_mₑ": 0.47, "electron_masses_by_direction_mₑ": {"along b": 0.31, "at 5° from a": 0.37, "at 5° from the normal to the ab plane": 2.5}, "electron_density_of_states_mass_mₑ": 0.61, "effective_density_of_conduction_states_at_300_K_per_cm3": 1.2e+19, "conduction_bottom_at": "zone-boundary point k = (0, 0, 0.5)", "distance_to_the_next_conduction_band_eV": 0.33, "hole_mass_mₑ": 0.88, "hole_masses_by_direction_mₑ": {"along b": 0.37, "at 11° from the normal to the bc plane": 1.9, "at 11° from c": 5.5}, "hole_density_of_states_mass_mₑ": 1.3, "effective_density_of_valence_states_at_300_K_per_cm3": 3.6e+19, "valence_top_at": "Γ", "distance_to_the_next_valence_band_eV": 0.2}, "ground_state": {"method": "r²SCAN+rVV10", "program": "dft", "energy_above_hull_meV_per_atom": 8, "magnetic_order": "none"}, "notes_on_the_results": {"notes": ["The remaining notes are on the crystal's structure and ground state.", "The crystal lies 8 meV per atom above another structure of this formula, a measured one (COD 1509225) in space group Cmcm."]}, "run_times": {"this_property": ["r²SCAN+rVV10 single point with band energies, 6 runs (12 atoms, 32 k-points): from 11 s (bands at 50 k-points) to 28 s (bands at 257 k-points) on 16 vCPUs (AMD EPYC), summing to 2.0 min.", "BoltzTraP2, band interpolation and Boltzmann transport (12 atoms, 4 bands, 674 irreducible k-points): 20 s on 4 vCPUs (Intel Xeon).", "Together these used 34 vCPU-minutes."]}}